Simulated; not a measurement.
{"formula": "ZnInGaO4", "space_group": "R3m", "property": "point defect", "of": {"defect": "Ti on In's site"}, "method": {"name": "DD-RSH-CAM supercell at one k-point, with the atoms relaxed from where r²SCAN left them after a search in PBEsol, and corrected for its size, with r²SCAN's changes of energy in a larger supercell of 175 atoms", "program": "Our DFT code for the hybrid's energies, with VASP 6.6.1 for the search and the defect's orbitals, our DFT code for the band gap and the permittivities, and pydefect 0.10.1 for the correction", "known_error": "Only four levels of V to Ni in semiconductors were checked, which were 0.5 eV from measured ones on average and up to 1.2; those tests had no larger supercell and no relaxation in the hybrid. This method failed a later check on 3d metals on a host atom's site, though it would have passed without the cases in Ge. It missed 4 of 13 measured levels, and we allowed at most a fifth. With each missed one put at a band edge, it was off by 27% of the gap on average, and a guess of mid-gap by 28%. That leaves out 32 more, which it hadn't settled or hadn't been run for. Of the 8 in hosts other than Ge it missed 1, and was off by 19%, against that guess's 23%. Those checks against measurement, and any on this hybrid's levels in the notes, took its energies from VASP, and weren't repeated with our DFT code's, which are used here."}, "notes": ["Charges from +1 to −1 were calculated, in a supercell of 63 atoms whose images lie 9.9 Å apart. There, at one mean-value k-point, away from Γ, VASP relaxed twelve defect structures with PBEsol, and then, with r²SCAN, the best at each charge that the defect held. A relaxation stops, often at its first step in the second functional, once it is predicted to gain under 4 meV more in the first or 8 meV in the second, and that gain is counted. One that runs out of steps may have up to 50 meV left. The size correction (after Kumagai and Oba) uses a static permittivity of 9.4 to 13.0 by axis.", "Only the nearest neighbours are listed, so longer bonds may be left out.", "In our tests on nine oxides of Zn, Cd or main-group metals, DD-RSH-CAM's gap was always wider than the measured one, by 0.7 eV on average. So this gap may be too wide, and levels may lie nearer one edge or both than is given.", "The remaining notes are on the crystal's structure and ground state.", "The gap of an oxide of Zn, Cd, In or tetravalent Sn in r²SCAN is often half the real one."], "caution": "Some of these results are doubtful; see the notes after them.", "values": {"host_band_gap_eV": 4.46, "stable_charges": [1, 0], "further_charges_may_be_stable": true, "transition_levels": [{"charges": "+1/0", "above_valence_band_eV": 3.84, "below_conduction_band_eV": 0.62}], "capture_of_a_carrier": {"charge_before": 0, "captures": "hole", "zero_phonon_line_eV": 3.84, "relaxation_energy_eV": 1.15, "mean_phonon_energy_meV": 67, "huang_rhys_factor": null, "classical_barrier_to_nonradiative_capture_eV": null, "emission_peak_if_radiative_eV": 2.69, "emission_width_at_300_K_eV": 0.7}}, "structure": {"cell": {"a": 3.311, "c": 25.764}, "sites": [["Zn", "3a", 0, 0, 0], ["In", "3a", 0, 0, 0.2157], ["Ga", "3a", 0, 0, 0.4316], ["O", "3a", 0, 0, 0.0977], ["O", "3a", 0, 0, 0.3553], ["O", "3a", 0, 0, 0.5074], ["O", "3a", 0, 0, 0.9235]], "relaxed_in": "r²SCAN", "starting_structure": "a calculated one from the Materials Project"}, "ground_state": {"method": "r²SCAN", "program": "our DFT code", "energy_above_hull_meV_per_atom": 22, "magnetic_order": "none"}, "notes_on_the_results": {"notes": ["VASP then relaxed the perfect cell and two of the defect's structures in DD-RSH-CAM, on the same lattice. The perfect cell's atoms moved by up to 0.02 Å, which gained 0.06 eV, and the defect's structures were given the same moves beforehand. The valence-band top is the perfect cell's highest level, moved by r²SCAN's step from its k-point to the true top. The gap of 4.46 eV is DD-RSH-CAM's by our DFT code on r²SCAN's structure, plus the 0.04 eV by which relaxing widened it at the cell's k-point. DD-RSH-CAM's share of exact exchange falls from 100% at short range to 24% at long range, which is the inverse of the crystal's electronic permittivity, and is half way between at 0.3 Å. Our DFT code then relaxed each of VASP's DD-RSH-CAM supercells further, with its own PAW files, starting from VASP's spins, and sought no other spin. The hybrid's structures, energies and forces, the potentials for its size corrections and the perfect cell's moves, gain and levels are all our DFT code's. VASP's runs give only the shapes and heights of the defect's orbitals, which decide whether a state counts, and the atoms' shares of the spin.", "With r²SCAN, VASP also relaxed the states that are stable or nearly so in a larger supercell, of 175 atoms whose images lie 12.8 Å apart, and corrected them likewise. That changed their energies by −0.05 eV at +1 and −0.02 eV at 0. DD-RSH-CAM wasn't run in that cell, and its energies at those charges are given the same changes.", "As the Fermi level rises through the gap, the defect's charge goes from +1 to 0. (+1/0) lies 3.84 eV above the valence-band top and 0.62 eV below the conduction-band bottom. No negative state was found to be stable in the gap (but no starting structure put a second electron into the first one's distortion).", "Counting from the valence-band top, the study from r²SCAN's energies, in HSE06's gap of 3.0 eV, has (+1/0) at 2.80 eV. That puts (+1/0) 0.21 eV below HSE06's conduction-band bottom. That study's energy at a charge of 0 isn't plain r²SCAN's, whose self-interaction tends to spread a carrier. The trapped electron's energy is taken from its orbital, as calculated in the same structure without that carrier.", "At a charge of +1, it has 6 O at 1.95 to 2.07 Å, where In had 6 O at 2.18 Å. At a charge of 0, with one unpaired electron and 96% of the atoms' spin on one Ti, it has 6 O at 2.09 to 2.12 Å, where In had 6 O at 2.18 Å.", "At a charge of 0 the defect can capture a hole from the valence-band top, which frees 3.84 eV. The atoms then move, and give 1.15 eV to phonons, so the emission peaks at 2.69 eV. Of that relaxation, 0.35 eV is the correction for the cell's size, mostly for the ions' polarisation beyond it. The motion and its forces are only those within the cell. By the forces that set off that motion, the phonons' mean energy is 67 meV. That makes the band 0.65 eV wide at half its height in the cold, and 0.70 eV at 300 K. The classical barrier to capture and the Huang–Rhys factor are too sensitive to the small forces that were left on the initial structure to be given. Any error in DD-RSH-CAM's gap passes into these energies. Stiff modes rule the phonons' mean energy, so a Huang–Rhys factor made from it would be a lower bound. This isn't the light of a transition within Ti's own d or f shells, which wasn't calculated. This hybrid's light wasn't checked against measurement.", "Where Ti has a partly filled d or f shell, its levels are less sure, since its starting structures and spins come from semilocal functionals, and a hybrid too can misplace such a shell. At a charge of −1 the extra electrons spread widely from each of the search's usual starting structures that settled in PBEsol, whose conduction band lies too low. So four distorted starting structures were relaxed again at a k-point where that band lies 1.12 eV higher. None gave a settled structure with those electrons localised in the gap. A DX centre isn't ruled out.", "The functionals r²SCAN, HSE06 and DD-RSH-CAM agree that this defect can turn positive (a donor level), and that it is stable at a charge of +1 and 0. A level counts here however deep it is, and needn't dope the crystal. Further charges may be stable in each. The one level that can be compared is (+1/0): r²SCAN, HSE06 and DD-RSH-CAM put it 93%, 99% and 86% of the way up their gaps, and differ by 13% of the gap. In HSE06 it is taken as shallow, with a hydrogen-like model's depth. These results aren't independent: each hybrid starts from r²SCAN's structures and spins and tries no other charge, and r²SCAN takes HSE06's band edges."]}, "run_times": {"this_property": ["Our DFT code, r²SCAN DFPT permittivity and Born charges with their ground state (7 atoms, 256 k-points, further k-points of its own for the field's response): 12 s on 16 vCPUs (AMD EPYC).", "Our DFT code, RPA@r²SCAN dielectric matrix at one q-point with its ground state (7 atoms, 16 k-points, 732 empty bands, 150 eV screening cutoff): 9 s on 4 vCPUs (AMD EPYC).", "Our DFT code, DD-RSH-CAM single point (7 atoms, 121 k-points): 15 s on 16 vCPUs (AMD EPYC).", "Our DFT code, DD-RSH-CAM's screened stand-in single point with band energies (7 atoms, 121 k-points, bands at 3 k-points): 36 s on 16 vCPUs (AMD EPYC).", "Our DFT code, r²SCAN single point (7 atoms, 121 k-points): 4 s on 4 vCPUs (AMD EPYC).", "Our DFT code, HSE06 single point with band energies (7 atoms, 121 k-points, bands at 3 k-points): 31 s on 16 vCPUs (AMD EPYC).", "Our DFT code, r²SCAN single point with band energies (7 atoms, 432 k-points, bands at 4 k-points): 5 s on 4 vCPUs (AMD EPYC).", "Our DFT code, r²SCAN DFPT Γ-point phonons, permittivity and Born charges with their ground state (7 atoms, 256 k-points, further k-points of its own for the field's response): 15 s on 16 vCPUs (AMD EPYC).", "pydefect, finite-size charge corrections, 21 runs: 2 to 3 s each on 4 vCPUs, summing to 48 s.", "Our DFT code, DD-RSH-CAM single point of a supercell, 2 runs (63 atoms, 1 k-point): 2.2 to 3.1 min each on 4 vCPUs (Intel Xeon).", "Our DFT code, DD-RSH-CAM further relaxation of a supercell's atoms, 3 runs (63 atoms, 1 k-point): from 6.4 min (1 step) to 44 min (spin-polarised, 3 steps) on 4 vCPUs (Intel Xeon), summing to 68 min.", "Its runs, timed or not, include those on the perfect crystal, and the semilocal search for the defect's structures."]}}